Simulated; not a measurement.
{"material": "VB₂ on SiGe(110)", "family": "metallic compounds on silicon and germanium", "design": {"semiconductor": "SiGe", "face": "(110)", "contact": "VB2"}, "name": "VB₂ on SiGe(110)", "semiconductor": "SiGe", "semiconductor_face": "(110)", "contact": "VB2", "contact_structure": "relaxed from COD 2107290", "contact_space_group": "P6/mmm", "spin": "none, so any magnetic order is left out", "terminating_element": null, "segregated_element": null, "method": "Periodic cells of alternating semiconductor and contact, each with two interfaces and its own orientation of the contact, which takes the strain. The learned potential PET-MAD chose each cell's endings and arrangement. Our DFT code then relaxed all but the semiconductor's middle in r²SCAN (PAW, 480 eV). A barrier joins r²SCAN's Fermi level to the bulk's HSE06 band edges through the electrostatic potential in that middle, with spin–orbit coupling in the valence edge. It and the interface energy are means of the cell's two interfaces. The interface energy is against the bulk semiconductor and the strained contact, whose strain energy is the learned potential's, at the chemical potentials given, which are in the middle of any range that is left free, and against the pure element for any added atoms. That with no reservoir has each cell at the potentials that favour it least, of those that the two crystals allow. A relaxation has settled once its forces are under 0.12 eV/Å and the next step promises under 0.03 eV, or once they are under 0.35 eV/Å and two steps have gained under 0.03 eV.", "check_against_measurements": {"summary": "This method failed its comparison with measurements on such contacts. Against published barriers of 12 compound contacts on Si and Ge, half of them sputtered nitrides and most with one reading, it was 0.30 eV off (root mean square). The difference between two contacts was 0.36 eV off, which is worse than the 0.26 eV of predicting none, and had the right sign in only 7 of 18 pairs that differ by 0.2 eV or more. Three of the nitrides, including the worst miss, had an amorphous layer at the interface, which the calculation lacks, but it fails without them too. SiGe and interface energies are unchecked. So these values are this method's, and aren't known to be a real contact's.", "properties": {}}, "notes": ["every interface is clean and at 0 K; the search lets the outer 3 to 4 Å of each crystal mix, which for a reactive metal can take up most or all of the contact, as that may be only 11 Å thick", "the search is short and can miss the lowest arrangement, and the barriers have no image lowering or band bending", "the k-mesh is shifted to leave out the zone's centre, so states at a band's very edge aren't sampled; a negative barrier means that the Fermi level lies in the band, and its size is rough", "VASP supplied the band edges' small steps from the k-mesh to the true extrema, and the spin–orbit shift", "SiGe is an ordered crystal, which stands for the alloy with equal parts"], "electron_barrier_eV": 0.61, "hole_barrier_eV": 0.42, "hse06_band_gap_eV": 1.03, "interface_energy_J_per_m2": 1.57, "interface_energy_with_no_reservoir_J_per_m2": 2.62, "values_are": "means over the cells", "cells_without_a_result": 0, "barrier_standard_error_eV": 0.08, "barrier_standard_error_is": "from the 0.14 eV by which such a contact's cells usually scatter", "chemical_potentials_against_the_elements_eV": {"Si": 0.01, "Ge": 0.01, "V": -1.17, "B": -0.58}, "cells": [{"contact_face": "(10-10)", "contact_strains_percent": [6.3, 1.1], "area_angstrom2": 87.0, "formula": "B90Ge52Si54V54", "electron_barrier_eV": 0.62, "hole_barrier_eV": 0.41, "interface_energy_J_per_m2": 1.34, "k_mesh": [4, 4, 1], "largest_force_eV_per_angstrom": 0.037, "relaxation_settled": true, "thickest_mixed_layer_angstrom": 0.0, "contact_atoms": 144, "contact_atoms_over_3.6_angstrom_from_the_semiconductors": 90, "structure_from_the_learned_potential": {"lattice_angstrom": [[7.841, 5.545, 0.0], [-7.841, 5.545, 0.0], [3.476, 0.606, 39.655]], "species": ["V", "V", "V", "V", "V", "V", "V", "V", "V", "B", "B", "B", "B", "B", "B", "B", "B", "B", "B", "B", "B", "B", "B", "B", "B", "B", "B", "V", "V", "V", "V", "V", "V", "V", "V", "V", "Si", "Si", "Si", "Si", "Si", "Ge", "Ge", "Ge", "Ge", "Si", "Ge", "Ge", "Ge", "Si", "Ge", "Si", "Si", "Si", "Ge", "Si", "Ge", "Si", "Si", "Ge", "Ge", "Si", "Si", "Si", "Si", "Ge", "Ge", "Ge", "Ge", "Si", "Si", "Si", "Si", "Ge", "Ge", "Ge", "Ge", "Si", "Si", "Si", "Si", "Ge", "Ge", "Ge", "Ge", "Si", "Si", "Si", "Si", "Ge", "Ge", "Ge", "Ge", "Si", "Si", "Si", "Si", "Ge", "Ge", "Ge", "Ge", "Si", "Si", "Si", "Si", "Ge", "Ge", "Ge", "Ge", "Si", "Si", "Si", "Si", "Ge", "Ge", "Ge", "Ge", "Ge", "Ge", "Si", "Si", "Ge", "Si", "Ge", "Si", "Si", "Si", "Ge", "Si", "Ge", "Ge", "Ge", "Si", "Ge", "Ge", "Ge", "Ge", "Si", "Si", "Si", "Si", "Si", "V", "V", "V", "V", "V", "V", "V", "V", "V", "B", "B", "B", "B", "B", "B", "B", "B", "B", "B", "B", "B", "B", "B", "B", "B", "B", "B", "V", "V", "V", "V", "V", "V", "V", "V", "V", "B", "B", "B", "B", "B", "B", "B", "B", "B", "B", "B", "B", "B", "B", "B", "B", "B", "B", "V", "V", "V", "V", "V", "V", "V", "V", "V", "B", "B", "B", "B", "B", "B", "B", "B", "B", "B", "B", "B", "B", "B", "B", "B", "B", "B", "V", "V", "V", "V", "V", "V", "V", "V", "V", "B", "B", "B", "B", "B", "B", "B", "B", "B", "B", "B", "B", "B", "B", "B", "B", "B", "B"], "cartesian_positions_angstrom": [[1.866, 4.949, -16.003], [-2.492, 5.569, -16.0], [0.135, 7.418, -15.999], [4.497, 6.8, -15.997], [-5.093, 3.715, -15.995], [-0.746, 3.11, -15.995], [-6.839, 6.185, -15.994], [-4.239, 8.031, -15.996], [-1.6, 9.884, -15.994], [-2.062, 7.737, -15.122], [-4.677, 5.866, -15.121], [2.316, 7.103, -15.119], [4.056, 4.632, -15.119], [-0.317, 5.264, -15.119], [1.413, 2.801, -15.12], [-1.159, 0.959, -15.116], [0.583, 9.569, -15.11], [-2.922, 3.414, -15.108], [-5.557, 7.104, -14.274], [-1.192, 6.503, -14.277], [3.192, 5.866, -14.272], [-0.28, 10.815, -14.264], [-2.043, 2.187, -14.256], [-3.794, 4.645, -14.259], [0.549, 4.042, -14.255], [1.453, 8.328, -14.241], [-2.923, 8.957, -14.209], [-3.391, 6.793, -13.6], [5.392, 5.578, -13.598], [-0.707, 8.635, -13.581], [2.693, 3.724, -13.575], [1.003, 6.183, -13.578], [-5.947, 4.925, -13.553], [3.625, 8.002, -13.546], [-1.624, 4.364, -13.543], [0.12, 1.907, -13.548], [-5.558, 7.17, -12.179], [-1.247, 6.611, -12.184], [3.272, 5.754, -12.167], [-2.046, 2.211, -12.133], [1.497, 8.159, -12.069], [-0.255, 10.657, -12.052], [-3.791, 4.558, -11.998], [-2.963, 8.954, -11.956], [0.479, 4.168, -11.91], [3.763, 5.842, -9.846], [-5.794, 6.828, -9.798], [-2.022, 1.54, -9.786], [-1.803, 6.633, -9.792], [-0.069, 0.128, -9.746], [1.786, 7.164, -9.737], [-3.861, 5.4, -9.734], [0.189, 5.345, -9.706], [-1.956, 8.303, -7.995], [3.919, 4.196, -8.009], [2.043, 2.72, -7.872], [-0.066, 9.756, -7.841], [-1.948, 2.803, -7.785], [1.885, 8.406, -7.749], [-3.922, 4.118, -7.751], [0.09, 4.061, -7.742], [-3.896, 5.564, -5.856], [-0.017, 0.023, -5.868], [0.001, 5.555, -5.871], [3.923, 5.505, -5.94], [1.964, 6.919, -5.871], [-1.955, 6.975, -5.94], [5.864, 6.92, -5.867], [-5.855, 6.918, -5.881], [-1.96, 8.317, -3.921], [1.96, 2.772, -3.921], [1.96, 8.317, -3.921], [-1.96, 2.772, -3.921], [-3.921, 4.158, -3.921], [0.0, 9.703, -3.921], [0.0, 4.158, -3.921], [3.921, 4.158, -3.921], [0.0, 0.0, -1.96], [3.921, 5.545, -1.96], [-3.921, 5.545, -1.96], [0.0, 5.545, -1.96], [-1.96, 6.931, -1.96], [-5.881, 6.931, -1.96], [1.96, 6.931, -1.96], [5.881, 6.931, -1.96], [1.96, 2.772, 0.0], [-1.96, 2.772, 0.0], [-1.96, 8.317, 0.0], [1.96, 8.317, 0.0], [0.0, 9.703, 0.0], [3.921, 4.158, 0.0], [-3.921, 4.158, 0.0], [0.0, 4.158, 0.0], [3.921, 5.545, 1.96], [0.0, 5.545, 1.96], [-7.841, 5.545, 1.96], [-3.921, 5.545, 1.96], [-5.881, 6.931, 1.96], [5.881, 6.931, 1.96], [-1.96, 6.931, 1.96], [1.96, 6.931, 1.96], [-1.96, 2.772, 3.921], [1.96, 8.317, 3.921], [1.96, 2.772, 3.921], [-1.96, 8.317, 3.921], [3.921, 4.158, 3.921], [0.0, 4.158, 3.921], [0.0, 9.703, 3.921], [-3.921, 4.158, 3.921], [-0.005, 5.553, 5.871], [-3.902, 5.561, 5.857], [3.917, 5.503, 5.941], [-0.022, 0.021, 5.869], [5.859, 6.918, 5.867], [1.958, 6.917, 5.87], [-5.86, 6.916, 5.881], [-1.961, 6.972, 5.94], [0.081, 4.056, 7.741], [-3.932, 4.112, 7.75], [1.875, 8.401, 7.748], [-1.956, 2.799, 7.785], [-0.076, 9.751, 7.841], [2.035, 2.715, 7.874], [3.91, 4.191, 8.008], [-1.966, 8.297, 7.996], [0.178, 5.337, 9.706], [-3.874, 5.391, 9.736], [1.775, 7.155, 9.736], [-0.08, 0.118, 9.75], [-1.816, 6.622, 9.791], [-2.032, 1.533, 9.786], [-5.806, 6.819, 9.8], [3.752, 5.836, 9.847], [0.47, 4.143, 11.904], [-2.976, 8.943, 11.948], [-3.797, 4.534, 11.994], [-0.266, 10.637, 12.051], [1.486, 8.154, 12.067], [-2.058, 2.206, 12.132], [3.268, 5.736, 12.166], [-1.261, 6.599, 12.181], [-5.567, 7.166, 12.179], [0.109, 1.897, 13.543], [-1.635, 4.355, 13.542], [3.613, 7.993, 13.543], [-5.957, 4.917, 13.55], [0.993, 6.172, 13.574], [2.682, 3.716, 13.574], [-0.717, 8.624, 13.58], [-3.401, 6.782, 13.598], [5.382, 5.571, 13.596], [-2.934, 8.948, 14.206], [1.443, 8.319, 14.239], [0.538, 4.033, 14.254], [-3.803, 4.636, 14.258], [-2.053, 2.179, 14.255], [-0.289, 10.808, 14.263], [3.182, 5.858, 14.27], [-5.567, 7.096, 14.274], [-1.201, 6.494, 14.276], [-2.932, 3.405, 15.106], [0.573, 9.56, 15.108], [-1.168, 0.95, 15.114], [1.402, 2.792, 15.118], [-4.687, 5.858, 15.119], [-0.327, 5.256, 15.117], [4.046, 4.624, 15.116], [2.305, 7.094, 15.117], [-2.072, 7.728, 15.119], [-1.61, 9.875, 15.991], [-4.248, 8.022, 15.994], [-6.848, 6.176, 15.992], [-0.756, 3.101, 15.994], [-5.102, 3.706, 15.993], [4.488, 6.792, 15.995], [0.126, 7.41, 15.998], [-2.501, 5.561, 15.999], [1.857, 4.94, 16.002], [0.56, 9.563, 16.841], [-2.061, 7.721, 16.842], [-4.677, 5.865, 16.848], [-1.182, 0.942, 16.845], [4.041, 4.633, 16.841], [1.42, 2.789, 16.847], [-2.93, 3.404, 16.842], [2.302, 7.098, 16.844], [-0.321, 5.254, 16.847], [-0.313, 10.796, 17.689], [-2.931, 8.95, 17.69], [-5.547, 7.101, 17.691], [-2.057, 2.173, 17.69], [3.172, 5.866, 17.689], [0.55, 4.021, 17.692], [-3.803, 4.634, 17.691], [1.429, 8.332, 17.69], [-1.19, 6.488, 17.69], [5.35, 5.561, 18.546], [2.731, 3.712, 18.548], [0.12, 1.864, 18.548], [3.607, 8.025, 18.549], [0.991, 6.177, 18.548], [-1.624, 4.328, 18.548], [-5.978, 4.943, 18.547], [-0.749, 8.642, 18.547], [-3.367, 6.793, 18.546], [-0.314, 10.796, 19.404], [-2.931, 8.949, 19.403], [-5.544, 7.1, 19.406], [-2.057, 2.171, 19.405], [3.169, 5.868, 19.404], [0.553, 4.02, 19.405], [-3.801, 4.635, 19.405], [1.427, 8.332, 19.404], [-1.189, 6.485, 19.404], [-1.186, 0.938, 20.249], [4.039, 4.636, 20.247], [1.426, 2.788, 20.249], [-2.929, 3.403, 20.249], [2.297, 7.1, 20.248], [-0.318, 5.252, 20.248], [-4.672, 5.867, 20.249], [0.555, 9.564, 20.249], [-2.061, 7.717, 20.247], [4.478, 6.792, 21.103], [1.86, 4.944, 21.102], [-0.75, 3.095, 21.103], [-5.104, 3.712, 21.104], [0.118, 7.409, 21.103], [-2.494, 5.559, 21.104], [-6.847, 6.176, 21.106], [-1.624, 9.872, 21.102], [-4.237, 8.025, 21.104], [-1.184, 0.937, 21.964], [4.036, 4.636, 21.961], [1.428, 2.789, 21.964], [-2.926, 3.402, 21.964], [2.295, 7.103, 21.963], [-0.318, 5.25, 21.962], [-4.669, 5.867, 21.965], [0.555, 9.564, 21.963], [-2.061, 7.716, 21.962], [-2.053, 2.168, 22.809], [3.164, 5.869, 22.806], [0.554, 4.019, 22.812], [-3.796, 4.633, 22.812], [1.424, 8.336, 22.81], [-1.192, 6.481, 22.805], [-5.538, 7.102, 22.808], [-0.315, 10.792, 22.812], [-2.936, 8.949, 22.807]]}, "structure_relaxed_in_r2scan": {"lattice_angstrom": [[7.841, 5.545, 0.0], [-7.841, 5.545, 0.0], [3.477, 0.605, 39.626]], "species": ["V", "V", "V", "V", "V", "V", "V", "V", "V", "B", "B", "B", "B", "B", "B", "B", "B", "B", "B", "B", "B", "B", "B", "B", "B", "B", "B", "V", "V", "V", "V", "V", "V", "V", "V", "V", "Si", "Si", "Si", "Si", "Si", "Ge", "Ge", "Ge", "Ge", "Si", "Ge", "Ge", "Ge", "Si", "Ge", "Si", "Si", "Si", "Ge", "Si", "Ge", "Si", "Si", "Ge", "Ge", "Si", "Si", "Si", "Si", "Ge", "Ge", "Ge", "Ge", "Si", "Si", "Si", "Si", "Ge", "Ge", "Ge", "Ge", "Si", "Si", "Si", "Si", "Ge", "Ge", "Ge", "Ge", "Si", "Si", "Si", "Si", "Ge", "Ge", "Ge", "Ge", "Si", "Si", "Si", "Si", "Ge", "Ge", "Ge", "Ge", "Si", "Si", "Si", "Si", "Ge", "Ge", "Ge", "Ge", "Si", "Si", "Si", "Si", "Ge", "Ge", "Ge", "Ge", "Ge", "Ge", "Si", "Si", "Ge", "Si", "Ge", "Si", "Si", "Si", "Ge", "Si", "Ge", "Ge", "Ge", "Si", "Ge", "Ge", "Ge", "Ge", "Si", "Si", "Si", "Si", "Si", "V", "V", "V", "V", "V", "V", "V", "V", "V", "B", "B", "B", "B", "B", "B", "B", "B", "B", "B", "B", "B", "B", "B", "B", "B", "B", "B", "V", "V", "V", "V", "V", "V", "V", "V", "V", "B", "B", "B", "B", "B", "B", "B", "B", "B", "B", "B", "B", "B", "B", "B", "B", "B", "B", "V", "V", "V", "V", "V", "V", "V", "V", "V", "B", "B", "B", "B", "B", "B", "B", "B", "B", "B", "B", "B", "B", "B", "B", "B", "B", "B", "V", "V", "V", "V", "V", "V", "V", "V", "V", "B", "B", "B", "B", "B", "B", "B", "B", "B", "B", "B", "B", "B", "B", "B", "B", "B", "B"], "cartesian_positions_angstrom": [[1.867, 4.954, -15.987], [-2.49, 5.572, -15.983], [0.129, 7.422, -15.99], [4.491, 6.81, -15.984], [-5.103, 3.723, -15.976], [-0.753, 3.103, -15.973], [-6.838, 6.192, -15.974], [-4.244, 8.031, -15.987], [-1.611, 9.885, -15.984], [-2.067, 7.736, -15.12], [-4.676, 5.876, -15.11], [2.304, 7.105, -15.114], [4.056, 4.641, -15.117], [-0.313, 5.269, -15.114], [1.413, 2.803, -15.109], [-1.17, 0.959, -15.104], [0.578, 9.573, -15.105], [-2.925, 3.416, -15.1], [-5.554, 7.111, -14.244], [-1.186, 6.505, -14.264], [3.186, 5.876, -14.259], [-0.283, 10.818, -14.247], [-2.054, 2.185, -14.227], [-3.793, 4.65, -14.241], [0.548, 4.042, -14.235], [1.438, 8.329, -14.224], [-2.931, 8.957, -14.219], [-3.388, 6.801, -13.583], [5.377, 5.578, -13.583], [-0.722, 8.632, -13.577], [2.702, 3.738, -13.572], [0.997, 6.191, -13.56], [-5.951, 4.936, -13.532], [3.608, 8.004, -13.531], [-1.62, 4.367, -13.535], [0.113, 1.906, -13.518], [-5.523, 7.203, -12.14], [-1.265, 6.633, -12.161], [3.292, 5.733, -12.148], [-2.084, 2.241, -12.1], [1.464, 8.214, -12.057], [-0.274, 10.624, -12.028], [-3.766, 4.525, -11.982], [-2.97, 8.951, -11.869], [0.508, 4.14, -11.916], [3.766, 5.837, -9.829], [-5.794, 6.827, -9.775], [-2.017, 1.539, -9.774], [-1.809, 6.64, -9.777], [-0.064, 0.125, -9.727], [1.773, 7.184, -9.755], [-3.858, 5.397, -9.722], [0.193, 5.338, -9.705], [-1.951, 8.298, -7.979], [3.911, 4.197, -7.995], [2.039, 2.721, -7.847], [-0.062, 9.749, -7.828], [-1.946, 2.805, -7.777], [1.886, 8.398, -7.747], [-3.925, 4.107, -7.751], [0.086, 4.06, -7.739], [-3.903, 5.553, -5.857], [-0.019, 0.023, -5.865], [0.002, 5.552, -5.869], [3.926, 5.515, -5.931], [1.961, 6.917, -5.87], [-1.963, 6.964, -5.932], [5.867, 6.923, -5.863], [-5.856, 6.911, -5.872], [-1.96, 8.317, -3.921], [1.96, 2.772, -3.921], [1.96, 8.317, -3.921], [-1.96, 2.772, -3.921], [-3.921, 4.158, -3.921], [0.0, 9.703, -3.921], [0.0, 4.158, -3.921], [3.921, 4.158, -3.921], [0.0, 0.0, -1.96], [3.921, 5.545, -1.96], [-3.921, 5.545, -1.96], [0.0, 5.545, -1.96], [-1.96, 6.931, -1.96], [-5.881, 6.931, -1.96], [1.96, 6.931, -1.96], [5.881, 6.931, -1.96], [1.96, 2.772, 0.0], [-1.96, 2.772, 0.0], [-1.96, 8.317, 0.0], [1.96, 8.317, 0.0], [0.0, 9.703, 0.0], [3.921, 4.158, 0.0], [-3.921, 4.158, 0.0], [0.0, 4.158, 0.0], [3.921, 5.545, 1.96], [0.0, 5.545, 1.96], [-7.841, 5.545, 1.96], [-3.921, 5.545, 1.96], [-5.881, 6.931, 1.96], [5.881, 6.931, 1.96], [-1.96, 6.931, 1.96], [1.96, 6.931, 1.96], [-1.96, 2.772, 3.921], [1.96, 8.317, 3.921], [1.96, 2.772, 3.921], [-1.96, 8.317, 3.921], [3.921, 4.158, 3.921], [0.0, 4.158, 3.921], [0.0, 9.703, 3.921], [-3.921, 4.158, 3.921], [-0.001, 5.551, 5.87], [-3.905, 5.552, 5.858], [3.924, 5.514, 5.932], [-0.021, 0.022, 5.865], [5.865, 6.922, 5.863], [1.958, 6.916, 5.87], [-5.858, 6.909, 5.872], [-1.965, 6.962, 5.931], [0.083, 4.057, 7.74], [-3.929, 4.104, 7.752], [1.882, 8.394, 7.748], [-1.95, 2.801, 7.778], [-0.066, 9.746, 7.828], [2.035, 2.717, 7.848], [3.907, 4.192, 7.995], [-1.954, 8.294, 7.98], [0.187, 5.332, 9.708], [-3.864, 5.391, 9.725], [1.767, 7.179, 9.757], [-0.07, 0.119, 9.729], [-1.815, 6.634, 9.778], [-2.023, 1.534, 9.775], [-5.799, 6.821, 9.777], [3.76, 5.833, 9.83], [0.499, 4.129, 11.918], [-2.978, 8.938, 11.872], [-3.774, 4.514, 11.983], [-0.281, 10.615, 12.03], [1.456, 8.206, 12.061], [-2.094, 2.234, 12.104], [3.287, 5.722, 12.15], [-1.271, 6.623, 12.164], [-5.533, 7.196, 12.143], [0.105, 1.897, 13.521], [-1.628, 4.357, 13.538], [3.6, 7.993, 13.535], [-5.958, 4.927, 13.535], [0.989, 6.181, 13.563], [2.694, 3.728, 13.576], [-0.73, 8.623, 13.58], [-3.395, 6.791, 13.586], [5.37, 5.568, 13.587], [-2.939, 8.947, 14.222], [1.43, 8.319, 14.227], [0.54, 4.031, 14.239], [-3.801, 4.64, 14.244], [-2.062, 2.175, 14.231], [-0.292, 10.808, 14.251], [3.178, 5.866, 14.262], [-5.562, 7.102, 14.248], [-1.194, 6.494, 14.267], [-2.932, 3.406, 15.103], [0.57, 9.563, 15.109], [-1.178, 0.949, 15.108], [1.406, 2.792, 15.113], [-4.683, 5.865, 15.114], [-0.321, 5.259, 15.118], [4.048, 4.63, 15.121], [2.296, 7.095, 15.118], [-2.075, 7.725, 15.123], [-1.619, 9.875, 15.987], [-4.251, 8.019, 15.993], [-6.845, 6.181, 15.977], [-0.76, 3.093, 15.978], [-5.11, 3.713, 15.979], [4.483, 6.799, 15.988], [0.12, 7.41, 15.994], [-2.499, 5.562, 15.987], [1.858, 4.944, 15.99], [0.562, 9.568, 16.832], [-2.064, 7.72, 16.841], [-4.678, 5.867, 16.836], [-1.185, 0.944, 16.833], [4.039, 4.635, 16.84], [1.416, 2.788, 16.836], [-2.932, 3.405, 16.832], [2.299, 7.101, 16.839], [-0.32, 5.254, 16.839], [-0.313, 10.799, 17.677], [-2.933, 8.95, 17.684], [-5.549, 7.1, 17.681], [-2.059, 2.175, 17.679], [3.168, 5.869, 17.681], [0.549, 4.02, 17.681], [-3.804, 4.635, 17.68], [1.427, 8.334, 17.681], [-1.191, 6.486, 17.682], [5.345, 5.562, 18.553], [2.728, 3.71, 18.555], [0.116, 1.866, 18.551], [3.608, 8.027, 18.554], [0.989, 6.177, 18.558], [-1.627, 4.327, 18.554], [-5.98, 4.945, 18.548], [-0.749, 8.642, 18.552], [-3.369, 6.793, 18.553], [-0.318, 10.798, 19.389], [-2.932, 8.949, 19.393], [-5.546, 7.101, 19.392], [-2.059, 2.173, 19.391], [3.166, 5.868, 19.391], [0.552, 4.021, 19.392], [-3.803, 4.637, 19.391], [1.427, 8.335, 19.392], [-1.191, 6.485, 19.392], [-1.189, 0.94, 20.239], [4.036, 4.636, 20.239], [1.425, 2.789, 20.24], [-2.93, 3.406, 20.239], [2.296, 7.102, 20.238], [-0.32, 5.251, 20.24], [-4.674, 5.868, 20.241], [0.554, 9.567, 20.237], [-2.061, 7.717, 20.24], [4.473, 6.794, 21.072], [1.856, 4.942, 21.077], [-0.751, 3.097, 21.077], [-5.105, 3.713, 21.078], [0.117, 7.408, 21.075], [-2.495, 5.559, 21.081], [-6.851, 6.179, 21.08], [-1.627, 9.872, 21.078], [-4.24, 8.025, 21.083], [-1.187, 0.94, 21.949], [4.035, 4.636, 21.95], [1.425, 2.79, 21.952], [-2.929, 3.405, 21.949], [2.295, 7.102, 21.948], [-0.319, 5.25, 21.951], [-4.67, 5.87, 21.954], [0.552, 9.566, 21.946], [-2.065, 7.716, 21.951], [-2.058, 2.172, 22.792], [3.164, 5.869, 22.791], [0.553, 4.02, 22.799], [-3.794, 4.639, 22.798], [1.421, 8.336, 22.789], [-1.192, 6.482, 22.794], [-5.541, 7.104, 22.798], [-0.317, 10.795, 22.791], [-2.94, 8.948, 22.795]]}}, {"contact_face": "(0001)", "contact_strains_percent": [4.5, -2.0], "area_angstrom2": 87.0, "formula": "B88Ge52Si51V55", "electron_barrier_eV": 0.56, "hole_barrier_eV": 0.47, "interface_energy_J_per_m2": 1.67, "depth_of_the_deepest_atom_whose_bonding_differs_from_the_bulks_angstrom": 4.0, "k_mesh": [4, 2, 1], "largest_force_eV_per_angstrom": 0.073, "relaxation_settled": true, "thickest_mixed_layer_angstrom": 0.0, "contact_atoms": 143, "contact_atoms_over_3.6_angstrom_from_the_semiconductors": 87, "structure_from_the_learned_potential": {"lattice_angstrom": [[7.841, 0.0, 0.0], [0.0, 11.089, 0.0], [-2.138, -2.448, 37.883]], "species": ["V", "V", "V", "V", "V", "V", "V", "V", "V", "V", "V", "B", "B", "B", "B", "B", "B", "B", "B", "B", "B", "B", "B", "B", "B", "B", "B", "B", "B", "B", "B", "B", "B", "V", "V", "V", "V", "V", "V", "V", "V", "V", "V", "V", "Si", "Si", "Ge", "Si", "Si", "Ge", "Ge", "Ge", "Ge", "Ge", "Ge", "Si", "Si", "Ge", "Ge", "Si", "Ge", "Si", "Si", "Si", "Ge", "Ge", "Si", "Ge", "Si", "Ge", "Si", "Si", "Si", "Si", "Ge", "Ge", "Ge", "Ge", "Si", "Si", "Si", "Si", "Ge", "Ge", "Ge", "Ge", "Si", "Si", "Si", "Si", "Ge", "Ge", "Ge", "Ge", "Si", "Si", "Si", "Si", "Ge", "Ge", "Ge", "Ge", "Si", "Si", "Si", "Si", "Ge", "Ge", "Ge", "Ge", "Si", "Si", "Si", "Si", "Ge", "Ge", "Ge", "Ge", "Si", "Si", "Si", "Si", "Ge", "Ge", "Ge", "Ge", "Ge", "Si", "Ge", "Ge", "Si", "Ge", "Si", "Si", "Si", "Ge", "Ge", "Ge", "Ge", "Ge", "Ge", "Si", "Si", "Si", "Si", "Si", "Si", "V", "V", "V", "V", "V", "V", "V", "V", "V", "V", "V", "B", "B", "B", "B", "B", "B", "B", "B", "B", "B", "B", "B", "B", "B", "B", "B", "B", "B", "B", "B", "B", "B", "V", "V", "V", "V", "V", "V", "V", "V", "V", "V", "V", "B", "B", "B", "B", "B", "B", "B", "B", "B", "B", "B", "B", "B", "B", "B", "B", "B", "B", "B", "B", "B", "B", "V", "V", "V", "V", "V", "V", "V", "V", "V", "V", "V", "B", "B", "B", "B", "B", "B", "B", "B", "B", "B", "B", "B", "B", "B", "B", "B", "B", "B", "B", "B", "B", "B"], "cartesian_positions_angstrom": [[1.5, 2.735, -16.882], [6.482, 1.72, -16.879], [4.34, 3.74, -16.871], [7.2, 4.755, -16.866], [3.64, 0.712, -16.862], [5.065, 6.766, -16.853], [2.924, 8.781, -16.85], [0.786, 10.794, -16.852], [5.782, 9.788, -16.843], [2.207, 5.761, -16.841], [0.077, 7.774, -16.832], [7.671, 3.075, -15.376], [4.82, 2.052, -15.352], [5.987, 3.401, -15.35], [1.986, 1.055, -15.341], [0.299, 1.391, -15.341], [5.531, 5.085, -15.329], [2.688, 4.084, -15.328], [4.127, 10.122, -15.314], [3.149, 2.391, -15.32], [3.861, 5.421, -15.31], [4.594, 8.447, -15.298], [6.274, 8.115, -15.298], [5.296, 0.37, -15.3], [1.013, 4.423, -15.306], [2.448, 10.464, -15.29], [3.409, 7.102, -15.285], [6.726, 6.425, -15.288], [6.972, 0.044, -15.291], [1.729, 7.437, -15.281], [7.441, 9.456, -15.276], [0.558, 6.094, -15.272], [1.27, 9.127, -15.26], [6.476, 1.777, -13.998], [1.474, 2.727, -13.997], [7.156, 4.688, -13.966], [5.095, 6.781, -13.948], [2.942, 8.775, -13.945], [4.329, 3.709, -13.94], [0.799, 10.874, -13.933], [3.657, 0.699, -13.886], [5.787, 9.768, -13.874], [2.238, 5.753, -13.855], [0.07, 7.767, -13.835], [4.964, 1.961, -12.109], [2.202, 1.5, -12.063], [4.7, 5.294, -12.06], [1.836, 7.964, -11.964], [5.872, 8.088, -11.966], [0.444, 5.405, -11.956], [7.574, 2.777, -11.952], [3.936, 9.897, -11.922], [7.758, 9.753, -11.899], [2.551, 3.931, -11.845], [5.657, 1.264, -9.87], [7.642, 10.935, -9.809], [4.101, 5.719, -9.786], [1.858, 1.059, -9.766], [2.124, 7.106, -9.713], [3.833, 10.818, -9.695], [5.981, 7.179, -9.685], [0.12, 5.834, -9.668], [1.958, 2.74, -8.012], [5.859, 2.746, -7.971], [3.93, 4.15, -7.955], [-0.002, 4.135, -7.965], [1.973, 8.377, -7.735], [-0.015, 9.724, -7.755], [5.909, 8.362, -7.669], [3.942, 9.661, -7.658], [0.018, 0.063, -5.854], [0.001, 5.47, -5.922], [3.929, 0.076, -5.834], [3.902, 5.496, -5.921], [5.885, 6.855, -5.839], [5.897, 1.441, -5.918], [1.942, 6.888, -5.867], [1.972, 1.458, -5.934], [1.96, 2.772, -3.921], [1.96, 8.317, -3.921], [5.881, 2.772, -3.921], [5.881, 8.317, -3.921], [0.0, 9.703, -3.921], [0.0, 4.158, -3.921], [3.921, 9.703, -3.921], [3.921, 4.158, -3.921], [3.921, 5.545, -1.96], [3.921, 0.0, -1.96], [0.0, 5.545, -1.96], [0.0, 0.0, -1.96], [1.96, 1.386, -1.96], [1.96, 6.931, -1.96], [5.881, 1.386, -1.96], [5.881, 6.931, -1.96], [5.881, 8.317, 0.0], [5.881, 2.772, 0.0], [1.96, 8.317, 0.0], [1.96, 2.772, 0.0], [3.921, 4.158, 0.0], [3.921, 9.703, 0.0], [0.0, 4.158, 0.0], [0.0, 9.703, 0.0], [0.0, 0.0, 1.96], [0.0, 5.545, 1.96], [3.921, 0.0, 1.96], [3.921, 5.545, 1.96], [5.881, 6.931, 1.96], [5.881, 1.386, 1.96], [1.96, 6.931, 1.96], [1.96, 1.386, 1.96], [1.96, 2.772, 3.921], [1.96, 8.317, 3.921], [5.881, 2.772, 3.921], [5.881, 8.317, 3.921], [0.0, 9.703, 3.921], [0.0, 4.158, 3.921], [3.921, 9.703, 3.921], [3.921, 4.158, 3.921], [3.958, 5.482, 5.969], [3.9, 0.047, 5.883], [-0.063, 5.583, 5.848], [0.056, -0.007, 5.87], [1.965, 1.454, 5.874], [1.947, 6.831, 5.823], [5.939, 1.312, 5.849], [5.83, 6.964, 5.909], [7.78, 9.693, 7.827], [6.126, 2.611, 7.835], [-0.007, 4.257, 7.81], [3.655, 9.724, 7.839], [1.831, 8.151, 7.783], [4.183, 3.992, 7.936], [5.707, 8.347, 7.915], [3.564, 7.208, 9.193], [2.029, 2.927, 7.832], [2.329, 0.967, 9.191], [5.835, 10.019, 10.145], [6.692, 1.926, 10.117], [5.984, 7.01, 9.99], [2.227, 5.577, 10.168], [0.624, 7.884, 10.146], [-0.275, 4.946, 10.168], [4.354, 0.905, 10.352], [0.567, -0.426, 10.072], [4.528, 4.13, 10.347], [3.162, 9.28, 10.311], [1.697, 3.064, 10.377], [5.814, 5.325, 12.061], [3.623, 7.337, 12.011], [6.499, 8.38, 12.096], [7.175, 0.265, 12.092], [0.046, 3.306, 12.085], [4.329, 10.356, 12.167], [5.066, 2.342, 12.127], [0.787, 6.3, 12.139], [1.484, 9.368, 12.073], [2.933, 4.285, 12.168], [2.251, 1.316, 12.078], [6.967, 6.674, 13.488], [4.128, 5.672, 13.47], [4.827, 8.676, 13.478], [5.544, 0.628, 13.51], [1.984, 7.674, 13.469], [5.29, 7.007, 13.459], [6.262, 3.653, 13.506], [-0.159, 9.695, 13.494], [6.006, 10.03, 13.517], [6.719, 1.964, 13.509], [0.554, 1.625, 13.468], [1.265, 4.645, 13.516], [0.303, 8.011, 13.496], [2.68, 10.704, 13.495], [2.45, 5.999, 13.51], [-0.411, 4.987, 13.522], [3.145, 9.007, 13.499], [3.407, 2.634, 13.519], [4.591, 3.992, 13.534], [1.01, -0.047, 13.481], [1.722, 2.959, 13.523], [3.864, 0.962, 13.533], [6.486, 8.346, 15.044], [5.776, 5.331, 15.044], [3.638, 7.338, 15.038], [0.784, 6.333, 15.053], [7.202, 0.285, 15.045], [4.344, 10.361, 15.054], [1.495, 9.355, 15.04], [0.069, 3.305, 15.053], [5.066, 2.304, 15.06], [2.925, 4.317, 15.063], [2.204, 1.289, 15.052], [3.404, 2.638, 16.534], [0.552, 1.629, 16.53], [5.543, 0.62, 16.529], [4.118, 5.663, 16.53], [1.266, 4.655, 16.536], [6.256, 3.648, 16.534], [4.83, 8.685, 16.526], [1.979, 7.677, 16.525], [6.969, 6.671, 16.53], [2.69, 10.7, 16.528], [-0.16, 9.692, 16.525], [1.729, 2.973, 16.534], [6.719, 1.964, 16.533], [3.867, 0.956, 16.531], [2.443, 5.997, 16.532], [-0.409, 4.99, 16.533], [4.582, 3.983, 16.537], [3.154, 9.019, 16.525], [0.304, 8.012, 16.527], [5.294, 7.005, 16.526], [1.015, -0.054, 16.526], [6.006, 10.028, 16.527], [2.924, 4.319, 18.042], [0.071, 3.311, 18.041], [5.062, 2.303, 18.036], [3.638, 7.34, 18.037], [0.785, 6.333, 18.04], [5.776, 5.327, 18.043], [4.348, 10.364, 18.032], [1.498, 9.354, 18.033], [6.488, 8.347, 18.035], [2.209, 1.293, 18.034], [7.2, 0.284, 18.029], [3.404, 2.64, 19.541], [0.552, 1.632, 19.538], [5.542, 0.622, 19.532], [4.12, 5.663, 19.552], [1.267, 4.657, 19.552], [6.257, 3.65, 19.55], [4.832, 8.684, 19.543], [1.981, 7.676, 19.546], [6.971, 6.67, 19.553], [2.691, 10.701, 19.532], [-0.159, 9.692, 19.537], [1.728, 2.976, 19.545], [6.719, 1.968, 19.54], [3.867, 0.958, 19.534], [2.444, 5.997, 19.551], [-0.408, 4.991, 19.554], [4.582, 3.984, 19.55], [3.156, 9.018, 19.539], [0.305, 8.01, 19.547], [5.296, 7.004, 19.551], [1.016, -0.053, 19.533], [6.008, 10.027, 19.535]]}, "structure_relaxed_in_r2scan": {"lattice_angstrom": [[7.841, 0.0, 0.0], [0.0, 11.089, 0.0], [-2.249, -2.408, 37.882]], "species": ["V", "V", "V", "V", "V", "V", "V", "V", "V", "V", "V", "B", "B", "B", "B", "B", "B", "B", "B", "B", "B", "B", "B", "B", "B", "B", "B", "B", "B", "B", "B", "B", "B", "V", "V", "V", "V", "V", "V", "V", "V", "V", "V", "V", "Si", "Si", "Ge", "Si", "Si", "Ge", "Ge", "Ge", "Ge", "Ge", "Ge", "Si", "Si", "Ge", "Ge", "Si", "Ge", "Si", "Si", "Si", "Ge", "Ge", "Si", "Ge", "Si", "Ge", "Si", "Si", "Si", "Si", "Ge", "Ge", "Ge", "Ge", "Si", "Si", "Si", "Si", "Ge", "Ge", "Ge", "Ge", "Si", "Si", "Si", "Si", "Ge", "Ge", "Ge", "Ge", "Si", "Si", "Si", "Si", "Ge", "Ge", "Ge", "Ge", "Si", "Si", "Si", "Si", "Ge", "Ge", "Ge", "Ge", "Si", "Si", "Si", "Si", "Ge", "Ge", "Ge", "Ge", "Si", "Si", "Si", "Si", "Ge", "Ge", "Ge", "Ge", "Ge", "Si", "Ge", "Ge", "Si", "Ge", "Si", "Si", "Si", "Ge", "Ge", "Ge", "Ge", "Ge", "Ge", "Si", "Si", "Si", "Si", "Si", "Si", "V", "V", "V", "V", "V", "V", "V", "V", "V", "V", "V", "B", "B", "B", "B", "B", "B", "B", "B", "B", "B", "B", "B", "B", "B", "B", "B", "B", "B", "B", "B", "B", "B", "V", "V", "V", "V", "V", "V", "V", "V", "V", "V", "V", "B", "B", "B", "B", "B", "B", "B", "B", "B", "B", "B", "B", "B", "B", "B", "B", "B", "B", "B", "B", "B", "B", "V", "V", "V", "V", "V", "V", "V", "V", "V", "V", "V", "B", "B", "B", "B", "B", "B", "B", "B", "B", "B", "B", "B", "B", "B", "B", "B", "B", "B", "B", "B", "B", "B"], "cartesian_positions_angstrom": [[1.565, 2.713, -16.879], [6.542, 1.688, -16.871], [4.396, 3.71, -16.863], [7.26, 4.728, -16.863], [3.704, 0.691, -16.862], [5.122, 6.746, -16.853], [2.985, 8.748, -16.854], [0.848, 10.762, -16.861], [5.839, 9.76, -16.848], [2.265, 5.732, -16.84], [0.132, 7.746, -16.834], [7.731, 3.039, -15.376], [4.887, 2.029, -15.346], [6.048, 3.376, -15.346], [2.048, 1.03, -15.356], [0.364, 1.359, -15.346], [5.588, 5.057, -15.321], [2.748, 4.058, -15.32], [4.186, 10.101, -15.316], [3.215, 2.366, -15.322], [3.918, 5.392, -15.31], [4.647, 8.42, -15.304], [6.329, 8.088, -15.302], [5.357, 0.344, -15.29], [1.081, 4.392, -15.328], [2.514, 10.438, -15.312], [3.462, 7.077, -15.285], [6.788, 6.406, -15.301], [7.029, 0.008, -15.299], [1.783, 7.408, -15.291], [7.495, 9.421, -15.289], [0.617, 6.071, -15.29], [1.326, 9.089, -15.288], [6.538, 1.748, -13.983], [1.533, 2.687, -13.995], [7.256, 4.668, -13.994], [5.154, 6.748, -13.939], [2.986, 8.762, -13.939], [4.381, 3.692, -13.906], [0.866, 10.815, -13.944], [3.71, 0.696, -13.881], [5.838, 9.726, -13.857], [2.273, 5.742, -13.835], [0.134, 7.756, -13.79], [4.996, 1.965, -12.102], [1.914, 1.13, -12.166], [4.487, 5.384, -12.064], [1.989, 7.744, -12.026], [6.024, 7.955, -12.001], [0.426, 5.557, -12.002], [7.527, 2.91, -11.952], [3.966, 9.984, -11.986], [7.682, 9.89, -11.946], [2.561, 3.677, -11.798], [5.646, 1.285, -9.847], [7.625, 10.932, -9.758], [4.073, 5.74, -9.75], [1.843, 1.072, -9.78], [2.114, 7.133, -9.681], [3.83, 10.822, -9.708], [5.996, 7.175, -9.689], [0.128, 5.821, -9.677], [1.966, 2.737, -8.004], [5.857, 2.756, -7.945], [3.927, 4.158, -7.94], [0.008, 4.128, -7.975], [1.965, 8.403, -7.708], [-0.034, 9.724, -7.721], [5.901, 8.351, -7.663], [3.945, 9.671, -7.663], [0.02, 0.069, -5.839], [0.0, 5.466, -5.925], [3.936, 0.076, -5.834], [3.894, 5.5, -5.912], [5.881, 6.847, -5.838], [5.9, 1.441, -5.908], [1.933, 6.891, -5.864], [1.975, 1.454, -5.929], [1.96, 2.772, -3.921], [1.96, 8.317, -3.921], [5.881, 2.772, -3.921], [5.881, 8.317, -3.921], [0.0, 9.703, -3.921], [0.0, 4.158, -3.921], [3.921, 9.703, -3.921], [3.921, 4.158, -3.921], [3.921, 5.545, -1.96], [3.921, 0.0, -1.96], [0.0, 5.545, -1.96], [0.0, 0.0, -1.96], [1.96, 1.386, -1.96], [1.96, 6.931, -1.96], [5.881, 1.386, -1.96], [5.881, 6.931, -1.96], [5.881, 8.317, 0.0], [5.881, 2.772, 0.0], [1.96, 8.317, 0.0], [1.96, 2.772, 0.0], [3.921, 4.158, 0.0], [3.921, 9.703, 0.0], [0.0, 4.158, 0.0], [0.0, 9.703, 0.0], [0.0, 0.0, 1.96], [0.0, 5.545, 1.96], [3.921, 0.0, 1.96], [3.921, 5.545, 1.96], [5.881, 6.931, 1.96], [5.881, 1.386, 1.96], [1.96, 6.931, 1.96], [1.96, 1.386, 1.96], [1.96, 2.772, 3.921], [1.96, 8.317, 3.921], [5.881, 2.772, 3.921], [5.881, 8.317, 3.921], [0.0, 9.703, 3.921], [0.0, 4.158, 3.921], [3.921, 9.703, 3.921], [3.921, 4.158, 3.921], [3.972, 5.489, 5.957], [3.936, 0.086, 5.866], [-0.034, 5.57, 5.84], [0.048, -0.014, 5.885], [1.961, 1.446, 5.862], [1.962, 6.837, 5.825], [5.958, 1.34, 5.838], [5.857, 6.934, 5.884], [7.77, 9.673, 7.851], [6.11, 2.627, 7.824], [-0.008, 4.263, 7.828], [3.741, 9.68, 7.738], [1.864, 8.229, 7.727], [4.15, 4.009, 7.943], [5.743, 8.294, 7.858], [3.489, 7.207, 9.18], [2.011, 2.912, 7.812], [2.269, 0.951, 9.194], [5.761, 10.055, 10.156], [6.609, 1.94, 10.15], [5.999, 7.062, 9.985], [2.18, 5.604, 10.225], [0.626, 7.895, 10.205], [-0.318, 4.922, 10.192], [4.281, 0.897, 10.367], [0.522, -0.442, 10.073], [4.522, 4.098, 10.368], [3.133, 9.332, 10.31], [1.689, 3.059, 10.413], [5.778, 5.37, 12.023], [3.543, 7.371, 11.996], [6.451, 8.418, 12.115], [7.12, 0.294, 12.096], [0.014, 3.319, 12.105], [4.277, 10.385, 12.208], [5.013, 2.336, 12.139], [0.734, 6.299, 12.166], [1.436, 9.386, 12.09], [2.886, 4.289, 12.183], [2.192, 1.323, 12.094], [6.915, 6.697, 13.498], [4.08, 5.691, 13.473], [4.775, 8.696, 13.498], [5.494, 0.646, 13.542], [1.93, 7.688, 13.488], [5.239, 7.032, 13.462], [6.212, 3.672, 13.507], [-0.211, 9.716, 13.51], [5.957, 10.049, 13.54], [6.67, 1.981, 13.528], [0.503, 1.64, 13.491], [1.215, 4.657, 13.537], [0.252, 8.029, 13.512], [2.627, 10.717, 13.519], [2.398, 6.011, 13.52], [-0.462, 5.004, 13.537], [3.097, 9.024, 13.519], [3.354, 2.642, 13.535], [4.541, 4.007, 13.545], [0.958, -0.032, 13.494], [1.673, 2.972, 13.55], [3.81, 0.976, 13.563], [6.442, 8.37, 15.047], [5.726, 5.353, 15.034], [3.59, 7.354, 15.03], [0.732, 6.344, 15.059], [7.156, 0.303, 15.051], [4.296, 10.384, 15.072], [1.444, 9.37, 15.042], [0.019, 3.325, 15.055], [5.018, 2.325, 15.063], [2.877, 4.336, 15.065], [2.148, 1.299, 15.058], [3.356, 2.654, 16.545], [0.503, 1.646, 16.542], [5.494, 0.636, 16.539], [4.07, 5.68, 16.535], [1.218, 4.67, 16.543], [6.207, 3.666, 16.542], [4.783, 8.7, 16.536], [1.932, 7.693, 16.534], [6.921, 6.689, 16.537], [2.642, 10.716, 16.541], [-0.208, 9.708, 16.537], [1.678, 2.988, 16.543], [6.668, 1.979, 16.539], [3.816, 0.97, 16.54], [2.391, 6.011, 16.532], [-0.46, 5.005, 16.54], [4.53, 3.997, 16.541], [3.104, 9.032, 16.533], [0.253, 8.025, 16.531], [5.243, 7.019, 16.525], [0.965, -0.04, 16.536], [5.955, 10.041, 16.536], [2.872, 4.333, 18.047], [0.026, 3.329, 18.044], [5.007, 2.315, 18.042], [3.586, 7.354, 18.035], [0.734, 6.348, 18.043], [5.726, 5.342, 18.044], [4.302, 10.379, 18.045], [1.446, 9.368, 18.034], [6.44, 8.358, 18.041], [2.164, 1.307, 18.04], [7.15, 0.302, 18.033], [3.353, 2.654, 19.546], [0.503, 1.647, 19.541], [5.494, 0.635, 19.537], [4.071, 5.678, 19.554], [1.217, 4.67, 19.55], [6.208, 3.665, 19.552], [4.782, 8.697, 19.544], [1.933, 7.69, 19.549], [6.921, 6.684, 19.551], [2.642, 10.716, 19.536], [-0.207, 9.707, 19.539], [1.676, 2.988, 19.551], [6.668, 1.98, 19.54], [3.816, 0.97, 19.541], [2.392, 6.009, 19.547], [-0.46, 5.003, 19.554], [4.529, 3.995, 19.547], [3.106, 9.029, 19.545], [0.255, 8.024, 19.545], [5.243, 7.014, 19.548], [0.966, -0.041, 19.534], [5.955, 10.039, 19.54]]}}, {"contact_face": "(10-10)", "contact_strains_percent": [6.8, 0.6], "area_angstrom2": 87.0, "formula": "B90Ge53Si55V54", "electron_barrier_eV": 0.65, "hole_barrier_eV": 0.38, "interface_energy_J_per_m2": 1.68, "k_mesh": [4, 2, 1], "largest_force_eV_per_angstrom": 0.11, "relaxation_settled": true, "thickest_mixed_layer_angstrom": 0.0, "contact_atoms": 144, "contact_atoms_over_3.6_angstrom_from_the_semiconductors": 93, "structure_from_the_learned_potential": {"lattice_angstrom": [[3.921, 5.545, 0.0], [-11.762, 5.545, 0.0], [-2.682, -0.484, 40.126]], "species": ["V", "V", "V", "V", "V", "V", "V", "V", "V", "B", "B", "B", "B", "B", "B", "B", "B", "B", "B", "B", "B", "B", "B", "B", "B", "B", "B", "V", "V", "V", "V", "V", "V", "V", "V", "V", "Si", "Si", "Si", "Si", "Si", "Ge", "Ge", "Ge", "Ge", "Ge", "Si", "Ge", "Ge", "Si", "Ge", "Si", "Si", "Ge", "Si", "Si", "Ge", "Ge", "Si", "Ge", "Si", "Ge", "Si", "Si", "Si", "Si", "Ge", "Ge", "Ge", "Ge", "Si", "Si", "Si", "Si", "Ge", "Ge", "Ge", "Ge", "Si", "Si", "Si", "Si", "Ge", "Ge", "Ge", "Ge", "Si", "Si", "Si", "Si", "Ge", "Ge", "Ge", "Ge", "Si", "Si", "Si", "Si", "Ge", "Ge", "Ge", "Ge", "Si", "Si", "Si", "Si", "Ge", "Ge", "Ge", "Ge", "Si", "Si", "Si", "Si", "Ge", "Ge", "Ge", "Ge", "Ge", "Ge", "Si", "Si", "Ge", "Ge", "Si", "Si", "Ge", "Si", "Ge", "Si", "Si", "Si", "Ge", "Ge", "Si", "Ge", "Si", "Ge", "Ge", "Ge", "Si", "Si", "Si", "Si", "V", "V", "V", "V", "V", "V", "V", "V", "V", "B", "B", "B", "B", "B", "B", "B", "B", "B", "B", "B", "B", "B", "B", "B", "B", "B", "B", "V", "V", "V", "V", "V", "V", "V", "V", "V", "B", "B", "B", "B", "B", "B", "B", "B", "B", "B", "B", "B", "B", "B", "B", "B", "B", "B", "V", "V", "V", "V", "V", "V", "V", "V", "V", "B", "B", "B", "B", "B", "B", "B", "B", "B", "B", "B", "B", "B", "B", "B", "B", "B", "B", "V", "V", "V", "V", "V", "V", "V", "V", "V", "B", "B", "B", "B", "B", "B", "B", "B", "B", "B", "B", "B", "B", "B", "B", "B", "B", "B"], "cartesian_positions_angstrom": [[-0.167, 6.783, -16.169], [-3.21, 7.399, -16.163], [-1.038, 0.633, -16.166], [-9.75, 5.576, -16.161], [-0.6, 3.708, -16.161], [-6.704, 4.956, -16.156], [-9.315, 8.653, -16.157], [-3.656, 4.319, -16.151], [-6.257, 8.041, -16.146], [-8.002, 6.831, -15.294], [-2.349, 2.473, -15.293], [-1.911, 5.532, -15.292], [0.698, 1.883, -15.287], [-4.957, 6.175, -15.277], [1.143, 4.921, -15.283], [-7.564, 9.888, -15.273], [-5.396, 3.087, -15.272], [-4.521, 9.274, -15.262], [-0.379, 5.244, -14.449], [-9.538, 7.125, -14.442], [-6.916, 3.401, -14.433], [-3.44, 5.852, -14.43], [-6.469, 6.506, -14.425], [2.67, 4.644, -14.434], [-0.828, 2.174, -14.432], [-3.872, 2.773, -14.408], [-6.038, 9.591, -14.385], [1.36, 6.46, -13.76], [-8.236, 5.34, -13.74], [-1.683, 7.032, -13.74], [-11.291, 5.913, -13.738], [-4.668, 7.692, -13.721], [-2.112, 4.011, -13.71], [-7.802, 8.342, -13.702], [-5.223, 4.64, -13.704], [0.912, 3.397, -13.669], [-6.429, 6.717, -12.298], [-3.652, 2.726, -12.309], [-9.575, 7.178, -12.299], [-3.451, 5.678, -12.294], [-0.957, 2.132, -12.272], [-0.341, 5.128, -12.153], [-6.192, 9.584, -12.107], [2.741, 4.634, -12.107], [-7.6, 4.379, -11.576], [-2.042, 8.157, -11.568], [-3.86, 5.629, -9.897], [-1.831, 1.547, -9.9], [-9.832, 6.758, -9.893], [-7.952, 10.958, -9.908], [-5.935, 6.845, -9.826], [0.049, 5.737, -9.832], [-7.849, 5.483, -9.515], [-1.951, 6.976, -9.478], [-9.836, 8.254, -7.962], [-5.926, 8.288, -7.884], [-3.868, 4.199, -7.91], [0.06, 4.21, -7.932], [-1.9, 2.836, -7.892], [-7.892, 9.649, -7.9], [-5.836, 2.862, -7.656], [-7.883, 4.075, -7.661], [-7.881, 5.572, -5.826], [-3.904, 5.555, -5.906], [-0.019, -0.03, -5.921], [0.049, 5.537, -5.906], [-5.895, 6.92, -5.898], [-1.916, 6.906, -5.821], [-9.844, 6.942, -5.919], [-1.935, 1.418, -5.917], [-5.881, 8.317, -3.921], [-5.881, 2.772, -3.921], [1.96, 2.772, -3.921], [-1.96, 2.772, -3.921], [-7.841, 4.158, -3.921], [-3.921, 4.158, -3.921], [-7.841, 9.703, -3.921], [0.0, 4.158, -3.921], [-7.841, 5.545, -1.96], [-3.921, 5.545, -1.96], [0.0, 0.0, -1.96], [0.0, 5.545, -1.96], [-5.881, 6.931, -1.96], [-1.96, 6.931, -1.96], [-9.802, 6.931, -1.96], [-1.96, 1.386, -1.96], [-5.881, 8.317, 0.0], [-5.881, 2.772, 0.0], [1.96, 2.772, 0.0], [-1.96, 2.772, 0.0], [-7.841, 4.158, 0.0], [-3.921, 4.158, 0.0], [-7.841, 9.703, 0.0], [0.0, 4.158, 0.0], [-7.841, 5.545, 1.96], [-3.921, 5.545, 1.96], [0.0, 0.0, 1.96], [0.0, 5.545, 1.96], [-5.881, 6.931, 1.96], [-1.96, 6.931, 1.96], [-9.802, 6.931, 1.96], [-1.96, 1.386, 1.96], [-5.881, 8.317, 3.921], [-5.881, 2.772, 3.921], [1.96, 2.772, 3.921], [-1.96, 2.772, 3.921], [-7.841, 4.158, 3.921], [-3.921, 4.158, 3.921], [-7.841, 9.703, 3.921], [0.0, 4.158, 3.921], [-7.814, 5.525, 5.91], [-3.898, 5.519, 5.934], [-0.026, 0.034, 5.836], [-0.031, 5.552, 5.871], [-5.853, 6.911, 5.851], [-1.968, 6.965, 5.939], [-9.788, 6.898, 5.836], [-1.996, 1.405, 5.924], [-7.855, 9.693, 7.732], [-0.037, 4.098, 7.772], [-5.868, 8.366, 7.739], [1.952, 2.78, 7.734], [-7.813, 4.152, 7.912], [-3.905, 4.178, 7.972], [-1.933, 8.311, 7.981], [-1.991, 2.728, 7.967], [-5.89, 6.967, 9.619], [-7.847, 11.056, 9.672], [-9.836, 6.933, 9.65], [-0.05, 5.461, 9.704], [-7.839, 5.624, 9.844], [-3.944, 5.625, 9.943], [-1.997, 1.272, 9.934], [-1.891, 6.96, 10.01], [1.851, 2.719, 11.664], [-7.779, 9.72, 11.676], [-6.098, 8.04, 11.722], [0.155, 4.381, 11.79], [-4.293, 4.938, 12.278], [-7.554, 5.487, 12.301], [-1.209, 7.451, 12.421], [-2.086, 1.566, 12.414], [-3.903, 8.061, 12.469], [-10.701, 6.268, 12.579], [-0.219, 2.635, 13.788], [-5.494, 9.982, 13.816], [-6.279, 3.834, 13.848], [-5.882, 6.87, 13.854], [-3.323, 3.225, 13.863], [0.172, 5.728, 13.855], [-8.918, 7.515, 13.861], [3.206, 5.13, 13.888], [-2.845, 6.305, 13.937], [-1.554, 4.463, 14.549], [1.509, 3.856, 14.551], [-4.141, 8.145, 14.558], [-1.986, 1.396, 14.564], [-7.644, 5.682, 14.57], [-7.21, 8.75, 14.562], [-1.103, 7.545, 14.593], [-4.585, 5.078, 14.598], [-10.693, 6.314, 14.6], [-0.022, 4.159, 15.401], [-8.733, 9.082, 15.407], [-5.681, 8.45, 15.408], [-9.158, 5.982, 15.418], [-6.118, 5.364, 15.427], [-0.465, 1.104, 15.426], [-3.503, 1.705, 15.432], [-3.061, 4.753, 15.442], [-2.627, 7.855, 15.446], [-7.858, 4.147, 16.294], [-6.994, 10.311, 16.293], [1.29, 2.314, 16.295], [-1.76, 2.928, 16.3], [1.712, 5.397, 16.307], [-7.414, 7.219, 16.308], [-4.803, 3.539, 16.318], [-4.372, 6.614, 16.317], [-1.323, 5.999, 16.323], [-0.457, 1.083, 17.156], [-8.731, 9.082, 17.152], [-9.165, 5.994, 17.155], [-3.502, 1.694, 17.163], [-0.018, 4.151, 17.147], [-2.632, 7.853, 17.169], [-3.064, 4.764, 17.171], [-5.681, 8.465, 17.15], [-6.117, 5.378, 17.162], [-1.977, 1.386, 17.998], [1.507, 3.847, 17.99], [-10.691, 6.311, 17.99], [-1.106, 7.542, 18.003], [-1.538, 4.458, 17.999], [-4.159, 8.16, 17.999], [-4.592, 5.077, 18.003], [-7.205, 8.773, 17.99], [-7.643, 5.688, 17.997], [0.201, 5.694, 18.857], [-0.235, 2.617, 18.856], [3.25, 5.079, 18.853], [-2.85, 6.309, 18.861], [-3.284, 3.23, 18.861], [-5.901, 6.926, 18.858], [-6.336, 3.845, 18.862], [-8.948, 7.543, 18.853], [-9.384, 4.46, 18.856], [-1.977, 1.382, 19.716], [1.509, 3.847, 19.713], [-10.69, 6.311, 19.713], [-1.107, 7.54, 19.72], [-1.54, 4.461, 19.718], [-4.159, 8.157, 19.718], [-4.593, 5.078, 19.72], [-7.205, 8.775, 19.714], [-7.642, 5.694, 19.717], [-3.502, 1.688, 20.554], [-0.014, 4.154, 20.553], [-0.451, 1.075, 20.552], [-2.633, 7.848, 20.555], [-3.066, 4.768, 20.554], [-5.682, 8.466, 20.557], [-6.118, 5.386, 20.555], [-8.728, 9.085, 20.553], [-9.165, 6.004, 20.554], [-1.324, 6.0, 21.412], [-1.758, 2.922, 21.412], [1.727, 5.388, 21.411], [-4.375, 6.616, 21.414], [-4.81, 3.535, 21.412], [-7.423, 7.238, 21.415], [-7.86, 4.154, 21.415], [1.291, 2.311, 21.411], [-6.986, 10.319, 21.413], [-3.503, 1.689, 22.271], [-0.012, 4.154, 22.273], [-0.451, 1.08, 22.272], [-2.634, 7.849, 22.274], [-3.066, 4.764, 22.272], [-5.682, 8.468, 22.28], [-6.119, 5.38, 22.274], [-8.727, 9.087, 22.276], [-9.163, 6.009, 22.275], [-1.108, 7.541, 23.108], [-1.54, 4.455, 23.107], [-1.977, 1.388, 23.108], [-4.156, 8.156, 23.116], [-4.594, 5.068, 23.106], [-7.205, 8.781, 23.12], [-7.64, 5.694, 23.114], [1.513, 3.848, 23.116], [-10.686, 6.323, 23.108]]}, "structure_relaxed_in_r2scan": {"lattice_angstrom": [[3.921, 5.545, 0.0], [-11.762, 5.545, 0.0], [-2.673, -0.492, 40.105]], "species": ["V", "V", "V", "V", "V", "V", "V", "V", "V", "B", "B", "B", "B", "B", "B", "B", "B", "B", "B", "B", "B", "B", "B", "B", "B", "B", "B", "V", "V", "V", "V", "V", "V", "V", "V", "V", "Si", "Si", "Si", "Si", "Si", "Ge", "Ge", "Ge", "Ge", "Ge", "Si", "Ge", "Ge", "Si", "Ge", "Si", "Si", "Ge", "Si", "Si", "Ge", "Ge", "Si", "Ge", "Si", "Ge", "Si", "Si", "Si", "Si", "Ge", "Ge", "Ge", "Ge", "Si", "Si", "Si", "Si", "Ge", "Ge", "Ge", "Ge", "Si", "Si", "Si", "Si", "Ge", "Ge", "Ge", "Ge", "Si", "Si", "Si", "Si", "Ge", "Ge", "Ge", "Ge", "Si", "Si", "Si", "Si", "Ge", "Ge", "Ge", "Ge", "Si", "Si", "Si", "Si", "Ge", "Ge", "Ge", "Ge", "Si", "Si", "Si", "Si", "Ge", "Ge", "Ge", "Ge", "Ge", "Ge", "Si", "Si", "Ge", "Ge", "Si", "Si", "Ge", "Si", "Ge", "Si", "Si", "Si", "Ge", "Ge", "Si", "Ge", "Si", "Ge", "Ge", "Ge", "Si", "Si", "Si", "Si", "V", "V", "V", "V", "V", "V", "V", "V", "V", "B", "B", "B", "B", "B", "B", "B", "B", "B", "B", "B", "B", "B", "B", "B", "B", "B", "B", "V", "V", "V", "V", "V", "V", "V", "V", "V", "B", "B", "B", "B", "B", "B", "B", "B", "B", "B", "B", "B", "B", "B", "B", "B", "B", "B", "V", "V", "V", "V", "V", "V", "V", "V", "V", "B", "B", "B", "B", "B", "B", "B", "B", "B", "B", "B", "B", "B", "B", "B", "B", "B", "B", "V", "V", "V", "V", "V", "V", "V", "V", "V", "B", "B", "B", "B", "B", "B", "B", "B", "B", "B", "B", "B", "B", "B", "B", "B", "B", "B"], "cartesian_positions_angstrom": [[-0.175, 6.795, -16.149], [-3.229, 7.4, -16.136], [-1.047, 0.638, -16.147], [-9.762, 5.578, -16.144], [-0.605, 3.704, -16.135], [-6.71, 4.964, -16.134], [-9.32, 8.659, -16.133], [-3.663, 4.319, -16.129], [-6.269, 8.052, -16.129], [-8.008, 6.828, -15.286], [-2.357, 2.462, -15.284], [-1.93, 5.548, -15.286], [0.695, 1.871, -15.276], [-4.969, 6.183, -15.27], [1.131, 4.941, -15.273], [-7.573, 9.909, -15.271], [-5.405, 3.081, -15.266], [-4.529, 9.291, -15.261], [-0.398, 5.256, -14.425], [-9.54, 7.123, -14.403], [-6.926, 3.404, -14.412], [-3.461, 5.856, -14.406], [-6.479, 6.516, -14.404], [2.656, 4.649, -14.412], [-0.83, 2.174, -14.402], [-3.88, 2.77, -14.396], [-6.048, 9.612, -14.398], [1.356, 6.469, -13.731], [-8.235, 5.336, -13.721], [-1.711, 7.048, -13.72], [-11.307, 5.922, -13.713], [-4.694, 7.729, -13.726], [-2.129, 4.014, -13.723], [-7.787, 8.355, -13.719], [-5.238, 4.63, -13.706], [0.903, 3.392, -13.676], [-6.467, 6.726, -12.262], [-3.646, 2.803, -12.263], [-9.515, 7.229, -12.266], [-3.446, 5.679, -12.273], [-0.981, 2.199, -12.238], [-0.378, 5.122, -12.159], [-6.297, 9.579, -11.988], [2.721, 4.592, -12.119], [-7.636, 4.324, -11.57], [-1.997, 8.18, -11.531], [-3.842, 5.638, -9.876], [-1.791, 1.499, -9.912], [-9.802, 6.792, -9.862], [-7.875, 10.922, -9.915], [-5.938, 6.811, -9.814], [0.058, 5.722, -9.826], [-7.858, 5.451, -9.505], [-1.924, 6.976, -9.456], [-9.813, 8.277, -7.939], [-5.924, 8.262, -7.872], [-3.855, 4.191, -7.911], [0.058, 4.198, -7.932], [-1.896, 2.811, -7.906], [-7.86, 9.655, -7.885], [-5.83, 2.869, -7.646], [-7.886, 4.053, -7.654], [-7.88, 5.556, -5.829], [-3.895, 5.553, -5.911], [-0.009, -0.024, -5.913], [0.048, 5.536, -5.91], [-5.894, 6.903, -5.894], [-1.911, 6.909, -5.821], [-9.831, 6.944, -5.916], [-1.932, 1.417, -5.919], [-5.881, 8.317, -3.921], [-5.881, 2.772, -3.921], [1.96, 2.772, -3.921], [-1.96, 2.772, -3.921], [-7.841, 4.158, -3.921], [-3.921, 4.158, -3.921], [-7.841, 9.703, -3.921], [0.0, 4.158, -3.921], [-7.841, 5.545, -1.96], [-3.921, 5.545, -1.96], [0.0, 0.0, -1.96], [0.0, 5.545, -1.96], [-5.881, 6.931, -1.96], [-1.96, 6.931, -1.96], [-9.802, 6.931, -1.96], [-1.96, 1.386, -1.96], [-5.881, 8.317, 0.0], [-5.881, 2.772, 0.0], [1.96, 2.772, 0.0], [-1.96, 2.772, 0.0], [-7.841, 4.158, 0.0], [-3.921, 4.158, 0.0], [-7.841, 9.703, 0.0], [0.0, 4.158, 0.0], [-7.841, 5.545, 1.96], [-3.921, 5.545, 1.96], [0.0, 0.0, 1.96], [0.0, 5.545, 1.96], [-5.881, 6.931, 1.96], [-1.96, 6.931, 1.96], [-9.802, 6.931, 1.96], [-1.96, 1.386, 1.96], [-5.881, 8.317, 3.921], [-5.881, 2.772, 3.921], [1.96, 2.772, 3.921], [-1.96, 2.772, 3.921], [-7.841, 4.158, 3.921], [-3.921, 4.158, 3.921], [-7.841, 9.703, 3.921], [0.0, 4.158, 3.921], [-7.817, 5.527, 5.918], [-3.904, 5.518, 5.933], [-0.026, 0.034, 5.83], [-0.036, 5.546, 5.87], [-5.854, 6.913, 5.85], [-1.971, 6.964, 5.939], [-9.789, 6.899, 5.839], [-2.0, 1.399, 5.917], [-7.855, 9.694, 7.71], [-0.034, 4.088, 7.763], [-5.874, 8.38, 7.719], [1.959, 2.787, 7.725], [-7.821, 4.159, 7.928], [-3.912, 4.167, 7.966], [-1.947, 8.308, 7.975], [-1.99, 2.727, 7.947], [-5.899, 6.985, 9.594], [-7.831, 11.064, 9.632], [-9.847, 6.957, 9.652], [-0.053, 5.441, 9.692], [-7.85, 5.649, 9.852], [-3.968, 5.622, 9.919], [-1.996, 1.256, 9.905], [-1.895, 6.95, 9.998], [1.873, 2.731, 11.689], [-7.728, 9.764, 11.652], [-6.034, 8.078, 11.686], [0.177, 4.379, 11.798], [-4.326, 4.951, 12.276], [-7.558, 5.556, 12.322], [-1.197, 7.487, 12.395], [-2.036, 1.538, 12.387], [-3.884, 8.131, 12.454], [-10.702, 6.262, 12.546], [-0.225, 2.62, 13.782], [-5.499, 9.989, 13.828], [-6.268, 3.829, 13.867], [-5.868, 6.888, 13.835], [-3.32, 3.227, 13.871], [0.164, 5.741, 13.856], [-8.941, 7.535, 13.875], [3.215, 5.095, 13.89], [-2.838, 6.296, 13.915], [-1.559, 4.461, 14.554], [1.504, 3.861, 14.543], [-4.133, 8.134, 14.554], [-1.986, 1.391, 14.553], [-7.646, 5.68, 14.57], [-7.207, 8.759, 14.551], [-1.098, 7.544, 14.579], [-4.584, 5.079, 14.587], [-10.698, 6.309, 14.589], [-0.026, 4.159, 15.402], [-8.733, 9.078, 15.417], [-5.676, 8.443, 15.406], [-9.163, 5.994, 15.421], [-6.117, 5.373, 15.428], [-0.467, 1.091, 15.423], [-3.499, 1.701, 15.44], [-3.062, 4.76, 15.448], [-2.621, 7.84, 15.447], [-7.854, 4.143, 16.28], [-6.982, 10.303, 16.286], [1.282, 2.315, 16.283], [-1.751, 2.927, 16.294], [1.705, 5.397, 16.301], [-7.406, 7.218, 16.296], [-4.802, 3.532, 16.307], [-4.373, 6.624, 16.304], [-1.321, 5.992, 16.313], [-0.453, 1.077, 17.15], [-8.729, 9.083, 17.152], [-9.166, 5.996, 17.152], [-3.501, 1.691, 17.161], [-0.017, 4.151, 17.148], [-2.63, 7.847, 17.169], [-3.067, 4.762, 17.171], [-5.677, 8.466, 17.147], [-6.117, 5.38, 17.158], [-1.975, 1.383, 17.996], [1.508, 3.845, 17.99], [-10.691, 6.311, 17.987], [-1.105, 7.542, 18.002], [-1.538, 4.456, 17.999], [-4.157, 8.16, 17.997], [-4.594, 5.074, 18.001], [-7.204, 8.771, 17.989], [-7.642, 5.688, 17.992], [0.204, 5.69, 18.857], [-0.236, 2.615, 18.857], [3.253, 5.076, 18.856], [-2.847, 6.304, 18.866], [-3.279, 3.224, 18.865], [-5.903, 6.926, 18.858], [-6.334, 3.843, 18.865], [-8.948, 7.545, 18.851], [-9.383, 4.458, 18.857], [-1.977, 1.381, 19.712], [1.509, 3.844, 19.709], [-10.689, 6.31, 19.707], [-1.107, 7.539, 19.716], [-1.538, 4.458, 19.715], [-4.159, 8.155, 19.715], [-4.593, 5.076, 19.717], [-7.204, 8.776, 19.711], [-7.641, 5.69, 19.712], [-3.502, 1.685, 20.548], [-0.014, 4.153, 20.548], [-0.45, 1.073, 20.547], [-2.634, 7.847, 20.551], [-3.066, 4.764, 20.55], [-5.682, 8.465, 20.552], [-6.118, 5.384, 20.55], [-8.728, 9.082, 20.546], [-9.165, 6.003, 20.547], [-1.325, 5.997, 21.401], [-1.755, 2.917, 21.4], [1.73, 5.384, 21.4], [-4.376, 6.616, 21.401], [-4.81, 3.532, 21.402], [-7.423, 7.236, 21.4], [-7.86, 4.15, 21.405], [1.29, 2.308, 21.398], [-6.988, 10.319, 21.395], [-3.502, 1.688, 22.265], [-0.015, 4.152, 22.267], [-0.449, 1.078, 22.266], [-2.634, 7.844, 22.268], [-3.068, 4.76, 22.268], [-5.681, 8.466, 22.272], [-6.12, 5.381, 22.268], [-8.726, 9.087, 22.266], [-9.164, 6.004, 22.266], [-1.106, 7.535, 23.099], [-1.542, 4.453, 23.102], [-1.977, 1.384, 23.102], [-4.157, 8.152, 23.107], [-4.597, 5.068, 23.101], [-7.204, 8.78, 23.108], [-7.643, 5.692, 23.105], [1.51, 3.85, 23.102], [-10.685, 6.317, 23.101]]}}], "notes_on_the_results": {"notes": ["the search could add or remove atoms at the chemical potentials given, as if from a reservoir, and the interface energy includes what that gained; had the two crystals been their only source, with pure elements left over, the same cells would give 2.62 J/m², or less if those elements reacted in turn"]}, "run_times": ["structure search with the learned potential PET-MAD, 6 runs (240 to 252 atoms): 1,024 to 1,501 s each on 16 vCPUs (AMD EPYC).", "r²SCAN relaxation in our DFT code, 3 runs (246 to 252 atoms): 210 to 668 s each on 16 vCPUs (AMD EPYC, Intel Xeon).", "r²SCAN single point in our DFT code (250 atoms): 746 s on 60 vCPUs (Intel Xeon).", "r²SCAN single point in our DFT code (246 atoms): 346 s on 16 vCPUs (Intel Xeon).", "r²SCAN single point in our DFT code (252 atoms): 162 s on 60 vCPUs (Intel Xeon)."]}